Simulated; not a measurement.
{"material": "amorphous Zr₄₅Sr₃₃Al₁₇La₅ oxynitride with 38% N", "nominal_atomic_percent": {"Al": 7.36, "La": 2.16, "N": 21.56, "O": 35.17, "Sr": 14.28, "Zr": 19.47}, "how_its_cells_were_made": "The learned potential PET-MAD-S 1.6 cooled 6 melts of about 98 atoms (starting temperature 3700 to 4400 K) at 81 to 96 K/ps, with its pressure corrected to DFT's, to 45% of their starting temperature, and then to 300 K in a few ps. VASP, in r²SCAN+rVV10 without spin, then relaxed each glass's atoms and volume at 0 K. Springs kept the hot anions from pairing. So fast a quench leaves more disorder than a real glass has, and the composition may really crystallise or unmix.", "cell": "Number 5 of 6. One cell's values scatter about the glass's.", "atoms_in_the_cell": {"Al": 7, "La": 2, "N": 21, "O": 34, "Sr": 14, "Zr": 19}, "structure": {"method": "A learned potential's quench, last relaxed in r²SCAN+rVV10 by our DFT code.", "cubic_cell_side_angstrom": 11.526, "positions_angstrom": {"Al": [[11.15, 5.53, 0.84], [11.46, 1.01, 6.63], [2.57, 6.63, 5.19], [4.17, 0.68, 2.93], [2.45, 0.59, 5.16], [4.38, 4.52, 0.68], [0.02, 0.68, 9.68]], "La": [[9.91, 1.15, 3.14], [5.38, 7.49, 5.62]], "N": [[10.36, 4.47, 11.13], [8.87, 2.32, 1.52], [2.52, 2.34, 4.37], [5.76, 8.5, 3.52], [8.21, 8.22, 2.23], [7.61, 9.87, 9.35], [9.45, 4.08, 7.8], [0.51, 2.86, 6.8], [5.17, 10.9, 2.07], [9.91, 9.02, 10.92], [10.87, 10.26, 2.18], [5.75, 3.03, 8.85], [6.83, 4.0, 5.95], [0.42, 2.45, 9.95], [3.83, 5.36, 5.81], [9.71, 1.4, 5.9], [4.06, 5.16, 10.49], [6.44, 0.54, 7.22], [6.18, 5.84, 8.13], [9.74, 0.83, 10.29], [0.18, 1.63, 1.61]], "O": [[0.99, 11.13, 10.85], [4.02, 0.66, 9.7], [11.13, 3.35, 3.93], [3.27, 0.38, 6.7], [2.21, 7.7, 6.51], [8.11, 11.02, 4.04], [8.96, 9.6, 6.91], [9.57, 5.24, 5.12], [1.2, 5.47, 5.05], [0.77, 0.02, 5.37], [7.67, 7.12, 5.63], [5.4, 1.89, 3.28], [5.96, 3.73, 0.42], [5.52, 8.93, 7.34], [3.37, 11.04, 4.08], [9.17, 6.9, 8.12], [3.09, 3.46, 1.15], [6.75, 6.41, 11.41], [3.2, 8.66, 9.61], [11.45, 8.7, 8.26], [3.52, 3.0, 7.35], [4.69, 8.31, 0.96], [10.55, 7.47, 4.19], [7.72, 10.96, 1.02], [2.71, 0.92, 1.89], [0.21, 7.19, 0.69], [7.11, 5.7, 3.01], [9.93, 5.92, 2.15], [3.04, 7.59, 3.8], [0.91, 5.52, 8.65], [0.85, 4.86, 2.01], [2.31, 9.55, 1.47], [0.22, 0.08, 8.07], [4.59, 5.7, 1.95]], "Sr": [[2.54, 6.92, 1.46], [10.34, 9.91, 4.93], [2.83, 2.8, 10.19], [0.9, 8.66, 10.43], [8.18, 4.65, 1.05], [7.1, 1.49, 5.08], [2.16, 9.92, 7.59], [5.25, 4.21, 3.76], [8.16, 1.96, 8.39], [6.49, 1.5, 1.06], [5.75, 8.02, 9.73], [3.05, 6.47, 8.53], [11.39, 6.79, 6.82], [3.85, 10.41, 11.24]], "Zr": [[4.65, 1.26, 7.96], [5.95, 4.72, 10.02], [8.06, 5.49, 6.99], [8.73, 10.68, 10.9], [5.26, 4.27, 7.12], [7.06, 10.02, 2.71], [1.01, 11.18, 1.35], [7.08, 10.18, 7.41], [2.21, 3.63, 5.93], [10.16, 8.5, 1.4], [11.13, 4.13, 9.13], [8.54, 6.88, 3.85], [1.69, 2.75, 2.43], [3.98, 9.38, 2.86], [10.24, 3.33, 5.97], [10.42, 2.37, 0.12], [9.53, 8.71, 8.69], [11.18, 5.34, 3.71], [6.12, 7.12, 1.7]]}}, "density": {"method": "The volume that VASP's r²SCAN+rVV10 gave after the learned potential's quench.", "known_error": "It was 4% from the measured density (root mean square) in 45 oxide glasses and dense films.", "g_per_cm3": 4.62}, "thermal_conductivity": {"method": "Calculated by the harmonic theory of Allen and Feldman, in r²SCAN+rVV10 without spin, by our plane-wave PAW DFT code. That relaxed the cell's atoms again at its volume, to 0.003 eV/Å, and found its force constants by perturbation theory, at 500 eV and Γ. They were interpolated to 4×4×4 wavevectors, with the long-ranged forces of the Born charges. A mode's diffusivity sums its couplings to the others by the heat flux, and we gave that sum's delta function a Gaussian's standard deviation of 1 meV, which is four spacings of the lower half of the modes. The modes have Bose–Einstein statistics, and the structure is frozen at every temperature. Anharmonicity, the long free paths of sound waves, any electrons' heat and a film's interfaces are left out.", "known_error": "It usually reads low, and it failed its check on films. For about 55 bulk oxide glasses at room temperature, it gave a median 0.8 of the measured value, and 0.65 to 1.1 for eight in ten. About a quarter of those were measured as diffusivities, which we multiplied by our own heat capacities. For 19 oxide and nitride films the median was 0.8 too, but that range was 0.5 to 1.6, and it predicted the changes between one laboratory's films no better than assuming none. In–Zn and In–Ga–Zn oxides read 0.45 to 0.75, and no oxide of Hf or Zr could be checked. Other temperatures are nearly unchecked, and the cold values can be much lower still, as Si₃N₄'s was at 100 K.", "cautions": ["Some of these results are doubtful; see the notes after them."], "at_300_k_w_per_m_k": 0.708, "along_x_y_and_z_at_300_k_w_per_m_k": [0.696, 0.751, 0.677], "by_temperature_w_per_m_k": {"100 K": 0.403, "150 K": 0.523, "200 K": 0.607, "250 K": 0.666, "300 K": 0.708, "400 K": 0.761, "500 K": 0.79, "600 K": 0.808}, "notes_on_the_results": {"cautions": ["In this cell, some interpolated modes away from Γ are imaginary, and are left out."]}}, "dielectric_response": {"method": "Perturbation theory in r²SCAN+rVV10 by our DFT code, on a shifted 2×2×2 mesh, with the ions' part from the harmonic modes at Γ. One soft mode can dominate that part in a cell.", "known_error": "These weren't themselves checked against measurements. In 356 oxide cells both constants were a median 2% above those of a method in VASP, whose static constant erred by about 25% against measured oxides. That one was 1.6 to 1.8 times too high for five of nine films with much La or Zr, and only 0.4 to 0.6 of the four highest measured constants, those of Nb₂O₅, SrTa₂O₆, LaLuO₃ and a bismuth borate.", "electronic_dielectric_constant": 4.48, "static_dielectric_constant": 16.0, "mean_born_charges_e": {"Al": 2.66, "La": 3.81, "N": -2.9, "O": -2.4, "Sr": 2.52, "Zr": 4.26}}, "run_times": ["r²SCAN+rVV10 relaxation, perturbation theory with a field and Allen–Feldman sums in our DFT code (97 atoms): 554 s on 16 vCPUs (AMD EPYC)."]}